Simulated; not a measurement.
{"material": "amorphous SiO₂/largely crystalline HfO₂ with an oxide layer of 75% Al and 25% Ga", "family": "dipole layers between amorphous silica and largely crystalline hafnia", "design": {"dopant": "Ga", "codopant": "Al", "share": 75}, "added_cations_1e14_per_cm2": {"Al": 5.44, "Ga": 1.81}, "method": "Learned potentials made this structure. NEP89 quenched the two films, and PET-MAD relaxed them, and then, with every mass set to 25 u, melted the middle of the stack at 5000 K, held it at 3200 K for 4.5 ps, cooled it to 1400 K in 9 ps and then to 100 K, and relaxed it. r²SCAN at 500 eV (PAW, Γ point, dipole correction) then relaxed it for up to 12 steps, towards 0.12 eV/Å. Atoms tagged 0 stayed where the potentials put them, and those tagged 2 moved as one body. The undoped stacks' and crystalline oxides' values were calculated beforehand in the DFT code, with the same PAW files. A threshold shift is the vacuum step of a blank, which is the same stack with a layer of HfO₂, less this stack's.", "check_against_measurements": "This method missed its check: for six elements, differences between mean shifts were 0.32 V off, where 0.25 was allowed and predicting no change gives 0.44. That supports a large change's direction, and not its size. The other quantities are unchecked. Measured with Al alone, in other stacks: +40 mV for each 10¹⁴/cm² (Suarez-Segovia et al., IEEE Electron Device Letters), and +0.12 V for 0.56 nm of its oxide (Zheng et al., IEEE Transactions on Electron Devices, 2022). No measured shift was compared for Ga.", "limits": "There is no silicon channel, gate metal or fixed charge, and the layer was put at the interface by hand. The potentials have no explicit long-range electrostatics. PET-MAD's energies favour large dipoles more than r²SCAN's do, so it probably exaggerates differences between layers. The slab's free faces can set its gap. The melt's height is fixed by an assumed volume for each oxide, which the added thickness mostly repeats.", "note": "This is one small glass. Its step scatters from glass to glass by 0.6 to 1.2 V, depending on the layer, so only the mean of many is a prediction. A state's shares are as the DFT code divides it among the atoms, and another division would give other shares.", "zero_of_the_shifts": "The blank only adds HfO₂ to HfO₂, which should shift nothing, yet its vacuum step lies 0.26 ± 0.05 V from that of the stack with no layer, for an unknown cause. So the zero of these shifts is unsure by about that much, and those from the blank were mostly more negative than the measured ones.", "threshold_shift_of_all_cells_V": {"mean": 0.193, "standard_error": 0.076, "cells": 128, "mean_from_the_stack_with_no_layer": 0.458}, "r2SCAN": {"vacuum_step_hafnia_less_silica_eV": -2.825, "slab_gap_eV": 3.488, "highest_filled_state_shares": {"O": 0.94, "Si": 0.01, "Hf": 0.03, "Ga": 0.01, "Al": 0.01}, "lowest_empty_state_shares": {"O": 0.39, "Si": 0.0, "Hf": 0.61, "Ga": 0.0, "Al": 0.0}, "threshold_shift_V": 1.474, "largest_force_left_eV_per_angstrom": 0.115, "dopants": {"Al": {"effective_coordination_number": 4.18, "oxygen_bond_angstrom": 1.804, "share_of_its_oxygens_on_Si": 0.29, "share_of_its_oxygens_on_Hf": 0.71}, "Ga": {"effective_coordination_number": 3.88, "oxygen_bond_angstrom": 1.856, "share_of_its_oxygens_on_Si": 0.29, "share_of_its_oxygens_on_Hf": 0.57}}, "Si_O_Si_bridges": 43, "oxygens_on_one_Si": 10, "O_O_bonds": 0}, "structure_from_the_learned_potentials": {"cell_angstrom": [10.5, 10.5, 28.0], "elements": "O O O O Si O O Si O Si O Si O O O O O Si Si O O Si Si Si O Si O O O Si O O O Si Si O O O Si O Si O O Si O Si O O Si O O O O O Si O O O O O O Si O Si Si O O O Si O O Si O O Hf O O O O O Hf O Hf Hf O O O Hf Hf O Hf Hf O O Hf Hf O O O O O O O O O Hf O O Hf Hf O O O O O O O Hf O O O Hf Hf Hf O Hf Hf O O O Hf O O O Hf O O O Hf O Hf O Hf O O Ga O O Al Al O O Al O O Al O O Al Al Ga O O O", "tags": "11101010110011101010101001111111010100000111000000000001100111001111000111221212221211212222211111112212122121221211212111211122221221122111212211111111111111111111", "positions_angstrom": [[2.596, 5.637, 11.217], [7.659, 8.344, 9.437], [9.909, 2.676, 11.921], [5.884, 2.443, 5.363], [0.826, 2.709, 11.058], [0.564, 1.267, 5.278], [8.017, 4.252, 11.186], [8.22, 1.629, 8.163], [8.707, 6.019, 9.301], [3.893, 5.237, 10.256], [4.979, 0.571, 7.128], [3.121, 4.092, 7.546], [9.164, 8.843, 11.514], [0.481, 9.244, 9.645], [1.265, 8.451, 12.034], [8.508, 2.124, 5.123], [7.625, 6.852, 11.575], [9.2, 8.319, 5.74], [1.431, 8.163, 8.884], [8.0, 7.351, 5.134], [5.665, 1.247, 9.491], [5.835, 0.018, 8.381], [7.668, 8.431, 11.071], [1.862, 1.843, 8.64], [3.276, 1.653, 5.494], [4.341, 7.794, 8.944], [8.435, 2.066, 9.711], [3.195, 5.011, 8.827], [10.194, 5.897, 11.47], [1.057, 5.638, 10.576], [0.832, 4.085, 10.184], [0.991, 6.662, 9.329], [7.012, 6.582, 7.411], [8.64, 5.748, 10.92], [3.934, 6.487, 6.033], [2.936, 8.415, 9.42], [9.583, 1.3, 7.36], [5.411, 6.386, 5.338], [4.66, 1.943, 6.313], [0.157, 7.94, 5.091], [6.974, 6.236, 5.81], [0.144, 0.284, 12.016], [3.2, 1.918, 9.564], [8.423, 2.682, 11.207], [1.915, 0.639, 7.548], [9.534, 1.0, 5.756], [1.792, 3.168, 7.678], [2.84, 7.321, 5.173], [8.152, 7.243, 8.371], [7.395, 0.229, 7.975], [2.162, 9.77, 5.288], [4.149, 7.168, 7.474], [7.429, 4.682, 5.492], [3.195, 5.057, 6.258], [1.643, 8.293, 5.67], [3.535, 2.27, 14.803], [4.791, 6.604, 10.001], [9.048, 9.944, 5.489], [7.467, 2.858, 7.405], [6.598, 9.499, 11.604], [4.701, 3.841, 10.555], [4.059, 0.677, 14.499], [4.41, 3.12, 7.402], [1.981, 0.748, 5.903], [4.587, 2.165, 10.359], [0.75, 1.665, 9.798], [5.334, 9.068, 8.815], [1.99, 2.707, 12.15], [7.337, 3.072, 5.797], [9.196, 7.953, 7.343], [1.437, 8.235, 7.267], [0.179, 9.354, 11.253], [7.399, 0.52, 18.941], [0.578, 8.817, 19.253], [2.308, 0.466, 22.481], [0.556, 6.864, 22.905], [4.195, 0.61, 18.656], [2.312, 9.712, 20.897], [0.108, 9.748, 14.499], [5.809, 9.72, 20.893], [9.307, 0.467, 22.479], [5.808, 7.193, 21.094], [9.142, 9.802, 18.827], [5.808, 0.469, 22.478], [3.875, 5.852, 16.316], [9.54, 3.521, 17.068], [5.808, 1.943, 21.088], [7.661, 1.595, 17.18], [7.559, 8.306, 21.377], [7.559, 4.424, 22.85], [5.808, 5.719, 22.482], [0.56, 3.052, 21.379], [4.06, 4.423, 22.854], [0.643, 3.17, 19.298], [7.498, 7.337, 17.344], [0.262, 2.047, 16.602], [4.045, 8.67, 19.338], [8.894, 1.551, 15.545], [9.428, 8.563, 17.281], [1.854, 0.969, 17.582], [0.558, 4.422, 22.85], [9.309, 7.188, 21.084], [7.64, 7.982, 15.471], [7.561, 6.866, 22.904], [7.515, 8.46, 19.163], [7.559, 3.056, 21.376], [2.308, 7.185, 21.091], [1.039, 5.62, 18.804], [4.057, 8.304, 21.381], [9.573, 4.452, 18.78], [7.559, 9.674, 22.852], [0.557, 9.672, 22.848], [7.685, 3.38, 19.157], [2.308, 1.935, 21.09], [6.75, 10.436, 16.601], [2.265, 8.423, 17.3], [4.056, 6.865, 22.909], [5.866, 4.12, 18.669], [9.31, 1.938, 21.09], [6.52, 5.624, 17.74], [5.585, 8.181, 17.362], [3.918, 7.8, 16.008], [4.058, 3.055, 21.379], [9.583, 0.881, 13.644], [0.711, 2.054, 14.613], [2.474, 9.804, 18.752], [2.308, 5.715, 22.483], [5.808, 4.471, 20.895], [4.058, 1.615, 22.905], [4.06, 9.673, 22.854], [3.693, 1.89, 17.155], [7.557, 1.616, 22.903], [9.306, 9.716, 20.894], [1.074, 6.081, 16.211], [5.756, 9.732, 18.655], [9.309, 4.465, 20.893], [0.558, 1.613, 22.908], [1.936, 4.665, 14.353], [0.503, 7.259, 17.711], [10.024, 6.93, 14.128], [9.308, 5.718, 22.477], [3.86, 3.532, 19.08], [0.559, 8.301, 21.376], [2.311, 4.464, 20.898], [9.153, 6.239, 18.056], [9.183, 8.449, 14.479], [9.626, 0.946, 17.879], [8.088, 9.942, 13.965], [6.583, 9.525, 14.984], [2.114, 4.172, 19.012], [5.151, 8.508, 14.742], [2.958, 10.481, 13.597], [2.096, 2.919, 13.853], [4.854, 1.543, 11.809], [7.717, 1.646, 12.276], [1.098, 6.372, 14.427], [2.2, 3.53, 17.085], [4.026, 0.212, 16.075], [6.228, 0.577, 12.312], [2.443, 4.948, 16.055], [1.724, 9.171, 13.639], [5.644, 0.475, 14.036], [5.77, 2.636, 17.269], [2.355, 7.652, 14.525]]}, "structure_after_r2SCAN": {"cell_angstrom": [10.5, 10.5, 28.0], "elements": "O O O O Si O O Si O Si O Si O O O O O Si Si O O Si Si Si O Si O O O Si O O O Si Si O O O Si O Si O O Si O Si O O Si O O O O O Si O O O O O O Si O Si Si O O O Si O O Si O O Hf O O O O O Hf O Hf Hf O O O Hf Hf O Hf Hf O O Hf Hf O O O O O O O O O Hf O O Hf Hf O O O O O O O Hf O O O Hf Hf Hf O Hf Hf O O O Hf O O O Hf O O O Hf O Hf O Hf O O Ga O O Al Al O O Al O O Al O O Al Al Ga O O O", "tags": "11101010110011101010101001111111010100000111000000000001100111001111000111221212221211212222211111112212122121221211212111211122221221122111212211111111111111111111", "positions_angstrom": [[2.587, 5.621, 11.213], [7.655, 8.338, 9.434], [9.928, 2.644, 11.91], [5.884, 2.443, 5.363], [0.828, 2.686, 11.017], [0.564, 1.267, 5.278], [8.035, 4.242, 11.205], [8.22, 1.629, 8.163], [8.71, 6.014, 9.3], [3.893, 5.238, 10.253], [4.979, 0.571, 7.128], [3.121, 4.092, 7.546], [9.178, 8.816, 11.498], [0.458, 9.22, 9.59], [1.262, 8.375, 11.945], [8.508, 2.124, 5.123], [7.635, 6.837, 11.575], [9.2, 8.319, 5.74], [1.436, 8.146, 8.866], [8.0, 7.351, 5.134], [5.663, 1.234, 9.513], [5.835, 0.018, 8.381], [7.68, 8.409, 11.058], [1.862, 1.843, 8.64], [3.276, 1.653, 5.494], [4.34, 7.793, 8.94], [8.44, 2.064, 9.711], [3.185, 5.001, 8.836], [10.203, 5.88, 11.455], [1.058, 5.623, 10.549], [0.818, 4.07, 10.166], [0.995, 6.643, 9.305], [7.012, 6.582, 7.411], [8.649, 5.738, 10.912], [3.934, 6.487, 6.033], [2.932, 8.405, 9.423], [9.583, 1.3, 7.36], [5.411, 6.386, 5.338], [4.66, 1.943, 6.313], [0.157, 7.94, 5.091], [6.974, 6.236, 5.81], [0.199, 0.243, 11.95], [3.192, 1.915, 9.573], [8.436, 2.674, 11.201], [1.915, 0.639, 7.548], [9.534, 1.0, 5.756], [1.792, 3.168, 7.678], [2.84, 7.321, 5.173], [8.152, 7.243, 8.371], [7.395, 0.229, 7.975], [2.162, 9.77, 5.288], [4.149, 7.168, 7.474], [7.429, 4.682, 5.492], [3.195, 5.057, 6.258], [1.643, 8.293, 5.67], [3.603, 2.138, 14.706], [4.791, 6.601, 9.998], [9.048, 9.944, 5.489], [7.467, 2.858, 7.405], [6.61, 9.478, 11.582], [4.702, 3.839, 10.552], [4.128, 0.551, 14.374], [4.41, 3.12, 7.402], [1.981, 0.748, 5.903], [4.579, 2.169, 10.359], [0.73, 1.65, 9.766], [5.332, 9.069, 8.819], [2.026, 2.64, 12.064], [7.337, 3.072, 5.797], [9.196, 7.953, 7.343], [1.437, 8.235, 7.267], [0.187, 9.312, 11.191], [7.497, 0.38, 18.818], [0.674, 8.684, 19.098], [2.408, 0.338, 22.322], [0.656, 6.737, 22.747], [4.3, 0.474, 18.493], [2.412, 9.585, 20.738], [0.21, 9.696, 14.431], [5.909, 9.592, 20.735], [9.407, 0.34, 22.32], [5.908, 7.066, 20.936], [9.244, 9.662, 18.658], [5.908, 0.342, 22.319], [4.0, 5.744, 16.163], [9.668, 3.448, 16.926], [5.908, 1.816, 20.929], [7.738, 1.469, 17.077], [7.659, 8.179, 21.218], [7.659, 4.297, 22.692], [5.908, 5.592, 22.323], [0.66, 2.925, 21.22], [4.16, 4.296, 22.695], [0.743, 3.06, 19.141], [7.586, 7.196, 17.178], [0.353, 1.938, 16.5], [4.142, 8.54, 19.187], [8.98, 1.459, 15.465], [9.542, 8.458, 17.087], [1.952, 0.858, 17.468], [0.658, 4.295, 22.692], [9.409, 7.06, 20.926], [7.707, 7.855, 15.328], [7.661, 6.739, 22.745], [7.623, 8.323, 18.997], [7.659, 2.929, 21.218], [2.408, 7.058, 20.932], [1.144, 5.514, 18.661], [4.157, 8.177, 21.222], [9.665, 4.357, 18.627], [7.659, 9.547, 22.693], [0.657, 9.544, 22.689], [7.786, 3.251, 18.996], [2.408, 1.808, 20.931], [6.826, 10.312, 16.486], [2.376, 8.305, 17.153], [4.156, 6.738, 22.75], [5.961, 3.991, 18.514], [9.41, 1.811, 20.931], [6.642, 5.475, 17.59], [5.681, 8.038, 17.216], [4.013, 7.69, 15.832], [4.158, 2.928, 21.22], [9.641, 0.816, 13.563], [0.798, 1.97, 14.523], [2.58, 9.678, 18.595], [2.408, 5.588, 22.324], [5.908, 4.344, 20.737], [4.158, 1.488, 22.746], [4.16, 9.546, 22.696], [3.782, 1.758, 17.0], [7.657, 1.489, 22.744], [9.406, 9.588, 20.735], [1.201, 5.955, 16.078], [5.852, 9.601, 18.491], [9.409, 4.338, 20.734], [0.658, 1.486, 22.75], [2.042, 4.566, 14.22], [0.61, 7.142, 17.548], [10.124, 6.861, 14.07], [9.408, 5.591, 22.318], [3.951, 3.422, 18.946], [0.659, 8.174, 21.218], [2.411, 4.337, 20.739], [9.262, 6.152, 17.934], [9.294, 8.388, 14.427], [9.711, 0.838, 17.771], [8.184, 9.866, 13.907], [6.663, 9.413, 14.848], [2.209, 4.061, 18.852], [5.248, 8.391, 14.574], [3.044, 10.366, 13.452], [2.171, 2.82, 13.754], [4.859, 1.551, 11.816], [7.733, 1.622, 12.252], [1.193, 6.265, 14.3], [2.31, 3.424, 16.948], [4.084, 0.056, 15.943], [6.247, 0.566, 12.235], [2.569, 4.837, 15.908], [1.782, 9.084, 13.527], [5.717, 0.387, 13.96], [5.849, 2.506, 17.133], [2.445, 7.549, 14.387]]}, "run_times": ["melt and quench of 2 cells with the learned potential PET-MAD, 64 runs (164 atoms): 2,020 to 6,448 s each on 4 vCPUs (AMD EPYC, Intel Xeon).", "r²SCAN relaxation, 128 runs (164 atoms): 102 to 666 s each on 16 vCPUs (AMD EPYC, Intel Xeon).", "HSE06 single point, 4 runs (164 atoms): 408 to 1,128 s each on 16 vCPUs (AMD EPYC, Intel Xeon)."]}